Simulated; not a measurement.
{"formula": "Sr3TiTa2O9", "space_group": "C2/m", "property": "altermagnetism and spin splitting", "method": {"name": "r²SCAN+U (U = 1.4 eV on Ti)", "program": "dft", "known_error": "Its classing of a given order agreed with a second analysis for all 137 antiferromagnets in our tests, so it is as sure as the calculated order and structure."}, "notes": ["These values belong to the calculated collinear order, which may well not be the real one, and another order would have others.", "In the calculated order, spins are opposed in half of the Ti–Ti pairs at 5.67 Å and in all at 5.68 Å. The real crystal's pattern can be another.", "The values leave out spin–orbit coupling.", "The remaining notes are on the crystal's structure and ground state.", "r²SCAN+U can choose the wrong magnetic order, or give one to a crystal that really has none.", "A U can give moments to a compound with one d electron that really has none, as it does the metal SrVO₃, and VO₂, whose ions really pair.", "With a U, an order of the d orbitals can distort a crystal far more than it really does."], "caution": "The crystal's structure or ground state is in some doubt; see the notes after the results.", "structure": {"cell": {"a": 9.803, "b": 5.682, "c": 6.958, "beta": 90.45}, "sites": [["Sr", "2a", 0, 0, 0], ["Sr", "4i", 0.333, 0, 0.3398], ["Ti", "2c", 0, 0, 0.5], ["Ta", "4i", 0.3332, 0, 0.8274], ["O", "2b", 0, 0.5, 0], ["O", "4e", 0.25, 0.25, 0], ["O", "4i", 0.1645, 0, 0.6705], ["O", "8j", 0.0872, 0.2531, 0.3308]], "relaxed_in": "r²SCAN+U (U = 1.4 eV on Ti)", "starting_structure": "a calculated one from the Alexandria database"}, "values": {"is_altermagnet": false, "largest_spin_moment_within_a_sphere_μB": 0.69}, "ground_state": {"method": "r²SCAN+U", "program": "dft", "energy_above_hull_meV_per_atom": 23, "magnetic_order": "antiferromagnetic"}, "notes_on_the_results": {"notes": ["It isn't an altermagnet, since a translation takes one spin's atoms to the other's, which makes the two spins' bands the same at every k-point. None of the orders that were searched is one.", "The remaining notes are on the crystal's structure and ground state.", "The crystal's structure is within 0.1 Å of space group P-3m1.", "The crystal's relaxation began in space group P-3m1 with 15 atoms in the primitive cell, and didn't keep that symmetry.", "The ground state's Fermi level lies about 1.2 eV above a gap of about 2.9 eV, with 4 electrons between them for every 30 atoms.", "The crystal comes out as a metal with its U, which suits insulators: a U favours moments, and an order of charges or orbitals that would open a gap can be missed."]}}